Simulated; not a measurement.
{"formula": "AgVS2", "space_group": "P-6m2", "property": "orbital make-up of the electronic states", "method": {"name": "r²SCAN, with Löwdin's projections of the states", "program": "our DFT code", "known_error": "In our tests on 61 crystals, our DFT code and VASP agreed within 0.05 eV on a centre and 1 point on a share nine times in ten, but another choice of orbitals often changes a share by 10 to 60% of itself, and typically moves a centre by 0.1 eV, or by 0.3 for an early metal's d and 0.7 for a metal's p."}, "notes": ["Our DFT code projects the states on free atoms' orbitals, made orthogonal by Löwdin's method, and our own script averages over energy, so counts and shares are approximate.", "A shell's centre is the mean energy of the middle 80% of its filled states, over all its element's atoms, and its marks are the means around their 10% and 90% points. Its count includes its share of the bonds, so a formally empty shell has one too.", "Energies are from the valence-band top, and states are counted down to −12 eV, or −17 for V 3d and S 3p. A shell may have gaps between its marks, so its centre is a mean and needn't be a level. Weight in a distant band can pull a mark far out, and the centre too.", "The shares of the highest filled and the lowest empty state are means over any states that are degenerate with them. Those within 0.3 eV can differ, since a flatter band nearby can outweigh that state.", "The rest of the states lies in shells that aren't named, such as most elements' outer s, or in no orbital, as between the atoms. At the lowest empty state it is so large that the named shells are a poor description. Most metals' empty p shells aren't projected on, so their neighbours' counts and shares take in part of that weight.", "The remaining notes are on the crystal's structure and ground state.", "A non-collinear magnetic order, of which none was calculated, may be lower.", "r²SCAN can choose the wrong magnetic order, or give one to a crystal that really has none."], "caution": "The crystal's structure or ground state is in some doubt; see the notes after the results.", "values": {"filled_shells": {"Ag 4d": {"electrons_per_atom": 9.8, "centre_eV": -4.72, "lower_mark_eV": -5.9, "upper_mark_eV": -3.4}, "V 3d": {"electrons_per_atom": 3.9, "centre_eV": -2.34, "lower_mark_eV": -6.8, "upper_mark_eV": -0.3}, "S 3p": {"electrons_per_atom": 4.6, "centre_eV": -4.13, "lower_mark_eV": -6.6, "upper_mark_eV": -2.1}}, "shares_within_0.3_eV_of_the_valence_band_top_percent": {"V 3d": 78, "S 3p": 12, "Ag 4d": 1, "the rest": 9}, "shares_within_0.3_eV_of_the_conduction_band_bottom_percent": {"V 3d": 47, "S 3p": 13, "Ag 4d": 4, "the rest": 35}, "shares_of_the_highest_filled_state_percent": {"V 3d": 85, "S 3p": 10, "the rest": 4}, "shares_of_the_lowest_empty_state_percent": {"V 3d": 43, "S 3p": 12, "Ag 4d": 4, "the rest": 41}}, "structure": {"cell": {"a": 3.246, "c": 7.658}, "sites": [["Ag", "1a", 0, 0, 0], ["V", "1d", "1/3", "2/3", 0.5], ["S", "2g", 0, 0, 0.3129]], "relaxed_in": "r²SCAN", "starting_structure": "a calculated one from the Alexandria database"}, "ground_state": {"method": "r²SCAN", "program": "our DFT code", "energy_above_hull_meV_per_atom": 6, "magnetic_order": "antiferromagnetic"}, "notes_on_the_results": {"notes": ["The remaining notes are on the crystal's structure and ground state.", "In its magnetic order, a distortion strains the crystal by up to 0.4% and shifts atoms by up to 0.02 Å, which is averaged out in the structure that is given.", "Calculated moments can open a gap as narrow as this crystal's in one that is really a metal, as r²SCAN's do in TaSe₂, though a real gap may also be wider."]}, "run_times": {"this_property": ["Our DFT code, r²SCAN single point with density of states (8 atoms, 9×9×9 k-mesh, 18×18×18 k-mesh for the density of states, spin-polarised): 2.0 min on 16 vCPUs (AMD EPYC)."]}}